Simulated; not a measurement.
{"formula": "Tl2RuBr2Cl4", "space_group": "C2/m", "property": "relaxed structure and formation energy", "method": {"name": "r²SCAN+rVV10", "program": "our DFT code"}, "notes": ["The values with spin–orbit coupling rest on a further run, with no atom moved and the spins started along c. All the others leave it out. In our tests on six compounds, our DFT code and VASP differed by 0.01 eV per atom on average in the coupling's effect on the formation energy.", "The hull is built from a list of measured and predicted phases of these elements, in the same method. Most of those were relaxed by a learned potential and then loosely by DFT, which in a few left the potential's cell as it was.", "In our tests the cohesive energies of 22 transition metals missed by 0.4 eV per atom on average, and a compound carries its elements' errors in proportion.", "Without spin–orbit coupling, which lowers free atoms of Tl, Pb, Bi and Po, the cohesive energy is too high.", "A label such as Cl1 counts that element's sites, in the structure's order.", "The formation energy is relative to hcp Tl, hcp Ru, solid Br₂ and Cl₂ molecules.", "Our list of phases has no other structure of this formula, so none was compared.", "Its gap is called direct or indirect in the zone of the magnetic cell, which is twice as large as the crystal's primitive cell and folds its bands.", "Without a U, the gap in r²SCAN+rVV10 of a compound with moments on an open d shell can be several times too narrow.", "The magnetic orders were compared without spin–orbit coupling, which is strong on Ru, and can change which is lowest.", "r²SCAN+rVV10 can choose the wrong magnetic order, or give one to a crystal that really has none."], "structure": {"cell": {"a": 9.701, "b": 10.256, "c": 6.812, "beta": 135.18}, "sites": [["Tl", "4h", 0, 0.2466, 0.5], ["Ru", "2a", 0, 0, 0], ["Br", "4g", 0, 0.2433, 0], ["Cl", "4i", 0.2086, 0, 0.48], ["Cl", "4i", 0.2671, 0, 0.0583]], "relaxed_in": "r²SCAN+rVV10", "before_relaxation": {"source": "a calculated one from the Alexandria database", "space_group": "C2/m", "cell": {"a": 12.507, "b": 7.092, "c": 7.187, "beta": 124.71}, "sites": [["Tl", "4i", 0.2506, 0, 0.774], ["Ru", "2a", 0, 0, 0], ["Br", "4i", 0.2411, 0, 0.2876], ["Cl", "8j", 0.0234, 0.2335, 0.7943]]}}, "values": {"formation_energy_eV_per_atom": -0.938, "energy_above_hull_meV_per_atom": 0, "cohesive_energy_eV_per_atom": 3.12, "band_gap_eV": 0.17, "gap_is_direct": false, "least_direct_gap_eV": 0.44, "density_g_per_cm3": 5.64, "volume_Å3_per_atom": 26.55, "magnetic_order": "antiferromagnetic", "kind_of_order_is_decided_in_this_method": true, "net_moment_μB_per_formula_unit": 0.0, "formation_energy_with_spin_orbit_eV_per_atom": -0.898, "band_gap_with_spin_orbit_eV": 0.16, "dimensions_of_bonding": 3, "is_polar": false, "nearest_neighbours_Å": {"Ru–Cl": 2.32, "Ru–Br": 2.5, "Tl–Cl": 3.3}, "neighbours": {"Tl": "8 Cl at 3.30 to 3.77 Å and 4 Br (2 at 3.41 and 2 at 3.42 Å) [TlCl₈Br₄ cuboctahedron]", "Ru": "4 Cl (2 at 2.32 and 2 at 2.33 Å) and 2 Br at 2.50 Å [RuCl₄Br₂ octahedron]", "Br": "1 Ru at 2.50 Å and 4 Tl (2 at 3.41 and 2 at 3.42 Å)", "Cl1": "1 Ru at 2.32 Å and 4 Tl (2 at 3.30 and 2 at 3.77 Å)", "Cl2": "1 Ru at 2.33 Å and 4 Tl (2 at 3.36 and 2 at 3.69 Å)"}, "lowest_mixture_of_other_formulas": [{"formula": "Tl2RuCl6", "space_group": "Fm-3m", "share_of_atoms": 0.667, "formation_energy_eV_per_atom": -1.068, "structure_is_from": "Alexandria"}, {"formula": "Tl2RuBr6", "space_group": "P2_1/c", "share_of_atoms": 0.333, "formation_energy_eV_per_atom": -0.677, "structure_is_from": "Alexandria"}], "energy_above_that_mixture_meV_per_atom": -1}, "repeats": [{"of": "relaxation and ground state", "report": ["VASP relaxed Tl₂RuBr₂Cl₄ again in r²SCAN+rVV10, from our DFT code's structure but with its own starting spins, with VASP's own PAW files and energies of the elements. Our DFT code's values are in brackets.", "It has space group C2/m (within 0.1 Å of space group I4/m), with a = 9.694 Å (9.701 Å), b = 10.252 Å (10.256 Å), c = 6.819 Å (6.812 Å), β = 135.06° (135.18°), where our DFT code's has space group C2/m, and no atom shifted by more than 0.010 Å within the cell.", "Formation energy: −0.940 eV per atom (−0.938).", "Volume: 26.59 Å³ per atom (26.55).", "Gap: 0.17 eV (0.17).", "Net moment: 0.00 μB per formula unit (0.00).", "Largest site moment: 1.29 μB (1.29).", "Magnetism: antiferromagnetic, with no net moment. Spins are opposed in all of the Ru–Ru pairs at 6.82 Å and in all at 6.85 Å. The spins form alternating (001) layers, 4.8 Å apart. The moments within atomic spheres, whose radii are about 0.4 of each atom's shortest bond and so grow with it, are Ru ±1.29, Cl1 ±0.05, Cl2 ±0.05 μB. With these spins parallel, the net moment is 2.00 μB per formula unit, which counts the spin outside the spheres too.", "This is the lowest state found from ten collinear starts. On the structure relaxed from parallel spins, rougher runs with fewer k-points give the states these energies in meV per Ru, by the share of Ru–Ru pairs that are opposed: this order (all at 6.82 Å, all at 6.83 Å and none at 6.98 Å), −9.8; none at 6.82 Å, none at 6.83 Å and all at 6.98 Å, −8.2; half at 6.82 Å, half at 6.83 Å and all at 6.98 Å, −7.1; half at 6.82 Å, half at 6.83 Å and half at 6.98 Å, −5.8; parallel, 0. With each relaxed and with the full k-points, this state lies 12.9 meV per Ru below parallel spins. The list leaves out further states, from −4.8 up."], "run_times": {"this_calculation": ["The learned potential PET-OMat, finite-difference Hessian to precondition DFT's relaxation, 6 runs: from 9 s (18 atoms) to 16 s (36 atoms) on 4 vCPUs, summing to 70 s."]}}], "notes_on_the_results": {"notes": ["DFT reaches this structure both by itself and after a learned potential has taken the relaxation's first steps. No distortion of lower symmetry was looked for, except any that an order of spins or orbitals brings, so the crystal may be unstable against one.", "Through its 4 Br and 8 Cl, Tl shares faces with 6 Tl and 4 Ru, and corners with 12 Tl. Through its 2 Br and 4 Cl, Ru shares faces with 8 Tl.", "Spin–orbit coupling changes the gap by at most a third, and on average narrows the direct gaps by under a third of the least one, so the bands are taken not to be inverted by it."], "on_the_method": {"known_error": "On compounds with a large volume per atom in our tests, it missed measured formation enthalpies by 0.06 eV per atom and volumes by 1.7% on average. Its competing phases and elements may have used any of our builds. Put on one zero, their energies agreed within 0.13 meV per atom in nine of ten, but about one magnetic run in fifty ended in another state."}}, "run_times": {"relaxation_and_ground_state": ["The learned potential PET-MAD, first guess at the structure, which DFT may not use (9 atoms): 13 s on 4 vCPUs (Intel Xeon).", "Our DFT code, r²SCAN+rVV10 single point, 3 runs (9 atoms): from 17 s (5×5×5 k-mesh, light settings) to 29 s (48 k-points, spin-polarised) on 4 vCPUs (Intel Xeon), summing to 73 s.", "Our DFT code, r²SCAN+rVV10 single point, 8 runs (spin-polarised, light settings): from 6 s (9 atoms, 5×5×5 k-mesh) to 12 s (18 atoms, 64 k-points) on 16 vCPUs (AMD EPYC), summing to 64 s.", "Our DFT code, r²SCAN+rVV10 relaxation, 8 runs (spin-polarised): from 9 s (9 atoms, 72 k-points, 5 steps) to 72 s (18 atoms, 196 k-points, 2 steps) on 16 vCPUs, summing to 5.3 min.", "Our DFT code, r²SCAN+rVV10 single point with band energies, 4 runs (18 atoms, spin-polarised): from 9 s (32 k-points, bands at 15 k-points) to 1.8 min (192 k-points, bands at 81 k-points) on 16 vCPUs, summing to 4.5 min.", "Our DFT code, r²SCAN+rVV10+SOC single point with band energies, 2 runs (18 atoms, 32 k-points): 87 s (bands at 15 k-points) and 2.4 min (with a search for the band edges over many further k-points) on 16 vCPUs (Intel Xeon).", "Together these used 4.0 vCPU-hours."]}}